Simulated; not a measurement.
{"property": "formation energy and charge levels of a defect in a 2D semiconductor or insulator", "host": "monolayer WSe₂ (2H)", "formula": "WSe2", "defect": "Co on a site of W beside an adatom of H", "symbol": "Co_W–H_ad", "series": ["Atoms on a site of W, beside an adatom of H, in monolayer WSe₂, with what is put in changing", "Monolayers with Co on the site of a cation beside H as an adatom, with the host changing"], "method": "Plane-wave PAW DFT in our DFT code, on a free-standing monolayer that repeats only in its plane, with no symmetry and no vibrations. r²SCAN+rVV10 made 137 rough relaxations in a cell of 48 sites at one k-point, from different sites, remade bonds, random moves and net spins, and from the lowest neutral shapes among 120 relaxations in the learned potential PET-MAD and in another. r²SCAN+rVV10 relaxed the lowest few at each charge in the main cell of 108 sites at Γ, and HSE06, which has no dispersion here, relaxed the lowest few of those, and each charge's shape at the next. r²SCAN+rVV10 also tried HSE06's lowest. rev-vdW-DF2 relaxed only r²SCAN+rVV10's lowest, or failing that HSE06's. Each of these three functionals has its own lattice, which is held. Forces were brought under 0.025 eV/Å. The charges from −2 to +2 were tried. The screened hybrid is a single point on HSE06's structure. It is r²SCAN with a share of exact exchange that follows the sheet's calculated screening, from 6% at short range to 100% at long range. Spin–orbit coupling is only in the values that name it, which are single points with any moment along the normal. Each listed charge's lowest state in the main cell was tested by our DFT code's search for lower electronic states. A charged cell is corrected to a lone defect by our own form of the dielectric-slab correction (after Komsa and others, Phys. Rev. X 4, 031044), with r²SCAN+rVV10's static polarisabilities and the far atoms' potentials.", "lab_check_and_known_error": "This kind missed its lab check for levels, sites and ionisation energies, and passed it for the type of doping. The levels were measured by tunnelling in Mo and W dichalcogenides on substrates, while these sheets are free, and are themselves uncertain by 0.1 to 0.35 eV. With spin–orbit shifts added, HSE06's one-electron levels missed 21 measured depths by 0.30 eV on average (14% of the gap, against a mark of 10%), mostly by being shallower, and ordered 87% of clearly different pairs rightly. Its charge transition levels missed 12 by 0.29 eV (15%), the screened hybrid's by 0.27 (14%), and both ordered only 55% rightly. HSE06 had the measured type of doping in 24 of 26 cases, and the site, shape or spin in 10 of 14, some of them measured on thicker crystals, and two hosts' ionisation energies missed by 3% on average. Before doubtful measurements were set aside those were 25 of 29, 10 of 15 and, for three hosts, 6%. No formation energy was checked against a measurement. In r²SCAN+rVV10, and mostly in Mo and W dichalcogenides, a cell about twice as large moved formation energies and levels by 0.02 eV on average (under 1% of the mean energy or gap), though a shallow carrier's can move by 0.2. In that functional VASP repeated 49 formation energies to 0.02 eV on average (0.7% of their mean size), and 99 levels to under 0.01 eV (0.3% of the gap). In 59 cases from across this kind, a search with three times the starts found an HSE06 state that was over 0.1 eV lower (4% of a typical gap) at 10 of 195 charges, by up to 0.85 eV, though at none in a Mo or W dichalcogenide.", "definitions": "A defect counts as named while its guests stay near their sites and no other atom leaves its own by most of a bond. Other defects of the same atoms, such as swaps, weren't searched in full. Charge transition levels are thermodynamic, between the lowest shapes and spins found at each charge, and include the weakly screened energy of charging a sheet in vacuum. Of the band gaps, only the screened hybrid's and G₀W₀'s have that energy too, so a level just beyond another method's edge (a negative depth) can be inside a free sheet's gap. The screened hybrid's depths can be a few tenths of an eV too large, as its gap is mostly wider than G₀W₀'s and lacks spin–orbit coupling. A substrate or a dielectric would narrow the gap, and make donors and acceptors shallower. A carrier spreads over the cell if its mean weight on the outer half of the atoms is over 60% of that on all. A charge that is only such a carrier isn't counted, and a method that doesn't hold a charge has no value for its levels. A defect that is positive at mid-gap acts as a donor, and one that is negative as an acceptor, while a neutral one may still be a deep trap. There two charges are given where a level lies within 0.1 eV, and a neutral defect's spread carrier counts as given up. The screening length is 2π times the in-plane polarisability. One-electron levels are Kohn–Sham eigenvalues above that method's valence band, aligned by the far atoms with no charge correction. They're among the ten bands on either side of the last filled one, less those that spread over the cell. Without spin or spin–orbit coupling each holds two electrons. HSE06's solid reservoirs have r²SCAN+rVV10's cells, which are scaled to its own minimum unless they hold layers, chains or molecules. In a limit that is rich in one of the host's elements, the monolayer sets the other's, and no further compound is considered. A method in which the monolayer is unstable against its elements has no such limits. Heights count from the bent sheet, and nearest atoms are in Å from the defect's middle, with z along the normal. Moments are Hirshfeld's. A small v is a vacancy.", "notes": ["The functionals differ over magnetic metals, and HSE06 suits them least, so formation energies from metallic Co are less sure, though the levels don't rest on that. In HSE06, r²SCAN+rVV10 and rev-vdW-DF2 that metal has 2.0, 1.7 and 1.6 μB, and a cohesion of 3.2, 4.9 and 5.2 eV an atom.", "Co_W–H_ad(0) has another spin within 0.05 eV in HSE06, so its spin is undecided.", "In HSE06 the level to the charge +2 lies well inside the valence band, and isn't listed.", "In the screened hybrid the charge -2 is stable over less than 0.15 eV, which is within the method's error."], "host_values": {"lattice_constants_Å": {"HSE06": [3.287], "r²SCAN+rVV10": [3.299], "rev-vdW-DF2": [3.304]}, "bonds_in_HSE06_Å": {"W–Se": [2.52]}, "band_gap_eV": {"HSE06": 2.08, "screened hybrid": 2.58, "r²SCAN+rVV10": 1.7, "rev-vdW-DF2": 1.6, "r²SCAN+rVV10 with spin–orbit coupling": 1.41, "G₀W₀ from r²SCAN, on HSE06's structure": 2.35}, "valence_band_from_the_vacuum_eV": {"HSE06": -5.47, "screened hybrid": -5.77, "r²SCAN+rVV10": -5.34, "rev-vdW-DF2": -5.31, "r²SCAN+rVV10 with spin–orbit coupling": -5.09}, "static_screening_length_in_r²SCAN+rVV10_Å": 44.1, "formation_energy_eV_per_formula_unit": {"HSE06": -1.94, "r²SCAN+rVV10": -1.62, "rev-vdW-DF2": -1.48}}, "formation_energy_when_neutral_eV": {"from hcp Co, H₂ gas and bcc W": {"HSE06": 3.38, "r²SCAN+rVV10": 3.03, "rev-vdW-DF2": 2.91}, "on the two limits": "They are lower bounds, since a guest's own compounds with the host's elements may form first, which can raise them by several eV.", "W-rich, with Co from hcp Co and H from H₂ gas": {"HSE06": 3.38, "r²SCAN+rVV10": 3.03, "rev-vdW-DF2": 2.91}, "Se-rich, with Co from hcp Co and H from H₂ gas": {"HSE06": 1.44, "r²SCAN+rVV10": 1.41, "rev-vdW-DF2": 1.43}}, "energy_to_part_it_into_its_two_neutral_defects_eV": {"HSE06": 1.96, "r²SCAN+rVV10": 2.08, "rev-vdW-DF2": 2.03}, "charge_with_the_Fermi_level_at_mid_gap": {"HSE06": "0", "screened hybrid": "0", "r²SCAN+rVV10": "0", "rev-vdW-DF2": "0"}, "charges_stable_within_the_gap": {"HSE06": [1, 0, -1], "screened hybrid": [1, 0, -1, -2]}, "charge_transition_levels": [{"transition": "(+1/0)", "from_the_vacuum_eV": {"HSE06": -5.16, "screened hybrid": -5.22, "r²SCAN+rVV10": -5.17, "rev-vdW-DF2": -5.12, "r²SCAN+rVV10 with spin–orbit coupling": -5.14}, "above_the_valence_band_eV": {"HSE06": 0.32, "screened hybrid": 0.55, "r²SCAN+rVV10": 0.18, "rev-vdW-DF2": 0.19, "r²SCAN+rVV10 with spin–orbit coupling": -0.05}, "below_the_conduction_band_eV": {"HSE06": 1.76, "screened hybrid": 2.03, "r²SCAN+rVV10": 1.52, "rev-vdW-DF2": 1.41, "r²SCAN+rVV10 with spin–orbit coupling": 1.46}}, {"transition": "(0/-1)", "from_the_vacuum_eV": {"HSE06": -4.18, "screened hybrid": -4.18, "r²SCAN+rVV10": -4.18, "rev-vdW-DF2": -4.24, "r²SCAN+rVV10 with spin–orbit coupling": -4.17}, "above_the_valence_band_eV": {"HSE06": 1.29, "screened hybrid": 1.59, "r²SCAN+rVV10": 1.16, "rev-vdW-DF2": 1.07, "r²SCAN+rVV10 with spin–orbit coupling": 0.92}, "below_the_conduction_band_eV": {"HSE06": 0.78, "screened hybrid": 0.99, "r²SCAN+rVV10": 0.54, "rev-vdW-DF2": 0.53, "r²SCAN+rVV10 with spin–orbit coupling": 0.49}}, {"transition": "(-1/-2)", "from_the_vacuum_eV": {"HSE06": -3.33, "screened hybrid": -3.31, "r²SCAN+rVV10": -3.32, "rev-vdW-DF2": -3.36, "r²SCAN+rVV10 with spin–orbit coupling": -3.31}, "above_the_valence_band_eV": {"HSE06": 2.15, "screened hybrid": 2.46, "r²SCAN+rVV10": 2.03, "rev-vdW-DF2": 1.96, "r²SCAN+rVV10 with spin–orbit coupling": 1.78}, "below_the_conduction_band_eV": {"HSE06": -0.07, "screened hybrid": 0.12, "r²SCAN+rVV10": -0.32, "rev-vdW-DF2": -0.36, "r²SCAN+rVV10 with spin–orbit coupling": -0.37}}], "agreement_of_the_methods": "HSE06, r²SCAN+rVV10 and rev-vdW-DF2 agree on the sign of the formation energy from the elements, and span 0.47 eV, or 14% of the largest. HSE06, screened hybrid, r²SCAN+rVV10 and rev-vdW-DF2 agree on its charge at mid-gap. From the vacuum, the 4 functionals' (+1/0) levels span 0.10 eV, or 5% of HSE06's gap. From the vacuum, the 4 functionals' (0/-1) levels span 0.06 eV, or 3% of HSE06's gap. From the vacuum, the 4 functionals' (-1/-2) levels span 0.05 eV, or 2% of HSE06's gap.", "states": [{"charge": 1, "method": "HSE06", "net_spin_μB": 1, "structure": "One Co lies 0.19 Å along the normal and 0.50 Å sideways from a site of W, with 5 Se at 2.32, 2.34, 2.37, 2.40 and 2.49 Å and 3 W at 2.91, 2.99 and 3.26 Å. From it, that site's other neighbours are 1 Se at 3.24 Å. One H lies 1.20 Å beyond the sheet's outer plane of atoms, leaning from its nearest atom, with 1 Se at 1.48 Å. The Co and the H are 4.71 Å apart.", "largest_moments_μB": ["Co 1.42", "W 0.39", "W 0.31", "W -0.26", "W -0.26", "W -0.20", "W -0.15"], "Bader_charges_e": ["Co +0.51", "H -0.08"], "one_electron_levels_in_the_gap_eV": {"HSE06": ["0.11: up, filled, 64% on W, 34% on Se", "1.01: up, empty, 60% on W, 35% on Se", "1.14: up, empty, 54% on W, 37% on Se, 10% on Co", "1.42: up, empty, 64% on Se, 27% on Co, 9% on W", "1.05: down, empty, 63% on W, 32% on Se, 5% on Co", "1.59: down, empty, 45% on W, 30% on Co, 24% on Se", "1.83: down, empty, 44% on W, 31% on Se, 25% on Co"], "r²SCAN+rVV10 with spin–orbit coupling": ["0.00: filled", "0.42 (×2): empty", "0.52: empty", "0.86: empty", "0.98: empty", "1.26: empty"]}, "charge_correction_eV": 0.75, "nearest_atoms": ["Co 1.50 0.93 -0.18", "H -1.50 -0.93 2.94", "Se -0.59 -0.43 1.88", "Se -0.36 -0.31 -1.28", "Se 1.15 2.61 -1.74", "Se 2.68 -0.32 1.50", "Se 1.17 2.48 1.54", "Se 2.80 -0.37 -1.68", "Se -3.88 -0.37 1.75", "Se -2.22 -3.29 1.77", "W 2.79 3.54 -0.07", "W 4.46 0.57 -0.06", "W -0.52 3.48 -0.02", "W -2.22 0.58 0.13", "W -0.56 -2.36 0.15", "W 2.79 -2.33 0.00", "Se 4.43 2.51 -1.71", "Se -2.13 2.53 1.71", "Se 1.17 -3.25 1.72", "Se 4.41 2.50 1.59", "W -3.80 -2.26 0.08"], "next_states_found": [{"higher_by_eV": {"HSE06": 0.17}, "net_spin_μB": 3, "structure": "One Co lies 0.20 Å along the normal and 0.56 Å sideways from a site of W, with 5 Se at 2.34 (×2), 2.36 (×2) and 2.53 Å and 4 W at 2.89 (×2) and 3.43 (×2) Å. From it, that site's other neighbours are 1 Se at 3.28 Å. One H lies 1.21 Å beyond the sheet's outer plane of atoms, leaning from its nearest atom, with 1 Se at 1.48 Å. The Co and the H are 4.74 Å apart."}, {"higher_by_eV": {"HSE06": 0.24}, "net_spin_μB": 1, "structure": "One Co lies 0.20 Å along the normal and 0.51 Å sideways from a site of W, with 5 Se at 2.31, 2.35 (×2), 2.42 and 2.46 Å and 3 W at 2.89, 2.98 and 3.21 Å. From it, that site's other neighbours are 1 Se at 3.59 Å. One H lies 1.73 Å along the normal and 0.85 Å sideways from a site of W, with 1 Se at 1.48 Å. The Co and the H are 2.40 Å apart."}]}, {"charge": 0, "method": "HSE06", "net_spin_μB": 2, "structure": "One Co lies 0.21 Å along the normal and 0.55 Å sideways from a site of W, with 5 Se at 2.32 (×2), 2.36 (×2) and 2.46 Å and 4 W at 2.88 (×2) and 3.41 (×2) Å. From it, that site's other neighbours are 1 Se at 3.27 Å. One H lies 1.19 Å beyond the sheet's outer plane of atoms, leaning from its nearest atom, with 1 Se at 1.48 Å. The Co and the H are 4.74 Å apart.", "largest_moments_μB": ["Co 0.68", "W 0.43", "W 0.43", "W 0.25", "W 0.25", "W -0.11", "W -0.11"], "Bader_charges_e": ["Co +0.42", "H -0.10"], "one_electron_levels_in_the_gap_eV": {"HSE06": ["0.24: up, filled, 62% on W, 34% on Se", "0.36: up, filled, 55% on W, 37% on Se, 8% on Co", "1.46: up, empty, 51% on W, 35% on Se, 14% on Co", "1.26: down, empty, 58% on W, 34% on Se, 8% on Co", "1.32: down, empty, 60% on W, 31% on Se, 8% on Co"], "r²SCAN+rVV10 with spin–orbit coupling": ["0.10: filled", "0.23: filled", "0.68: empty", "0.76: empty", "0.98: empty", "1.24: empty"]}, "nearest_atoms": ["Co 1.54 0.89 -0.20", "H -1.54 -0.89 2.94", "Se -0.65 -0.38 1.87", "Se -0.39 -0.23 -1.23", "Se 1.06 2.59 -1.71", "Se 2.77 -0.37 -1.71", "Se 1.06 2.45 1.50", "Se 2.65 -0.30 1.50", "Se -2.28 -3.25 1.77", "Se -3.96 -0.35 1.77", "W 4.40 0.59 -0.07", "W 2.72 3.52 -0.07", "W -0.62 -2.32 0.15", "W -2.32 0.62 0.15", "W -0.61 3.52 -0.01", "W 2.74 -2.29 -0.01", "Se 4.37 2.52 -1.72", "Se 4.34 2.51 1.59", "Se -2.22 2.57 1.71", "Se 1.12 -3.20 1.72"], "next_states_found": [{"higher_by_eV": {"HSE06": 0.0}, "net_spin_μB": 0, "structure": "One Co lies 0.21 Å along the normal and 0.57 Å sideways from a site of W, with 5 Se at 2.31 (×2), 2.37 (×2) and 2.45 Å and 4 W at 2.87 (×2), 3.40 and 3.42 Å. From it, that site's other neighbours are 1 Se at 3.30 Å. One H lies 1.20 Å beyond the sheet's outer plane of atoms, leaning from its nearest atom, with 1 Se at 1.48 Å. The Co and the H are 4.77 Å apart. Its moments are opposed (a broken-symmetry state), so this isn't a true gap between multiplets."}, {"higher_by_eV": {"HSE06": 0.15}, "net_spin_μB": 0, "structure": "One Co lies 0.20 Å along the normal and 0.54 Å sideways from a site of W, with 5 Se at 2.29, 2.32, 2.34, 2.39 and 2.43 Å and 3 W at 2.85, 2.98 and 3.14 Å. From it, that site's other neighbours are 1 Se at 3.25 Å. One H lies 1.18 Å beyond the sheet's outer plane of atoms, leaning from its nearest atom, with 1 Se at 1.48 Å. The Co and the H are 4.73 Å apart."}]}, {"charge": -1, "method": "HSE06", "net_spin_μB": 1, "structure": "One Co lies 0.21 Å along the normal and 0.61 Å sideways from a site of W, with 5 Se at 2.31 (×2), 2.34, 2.36 and 2.45 Å and 3 W at 2.82, 2.88 and 3.34 Å. From it, that site's other neighbours are 1 Se at 3.28 Å. One H lies 1.18 Å beyond the sheet's outer plane of atoms, leaning from its nearest atom, with 1 Se at 1.49 Å. The Co and the H are 4.76 Å apart.", "largest_moments_μB": ["Co 0.54", "W 0.42", "W 0.20", "W -0.12"], "Bader_charges_e": ["Co +0.42", "H -0.11"], "one_electron_levels_in_the_gap_eV": {"HSE06": ["0.45: up, filled, 59% on W, 36% on Se, 6% on Co", "0.68: up, filled, 59% on W, 34% on Se, 6% on Co", "1.74: up, empty, 48% on W, 36% on Se, 16% on Co", "0.64: down, filled, 61% on W, 33% on Se, 6% on Co", "1.45: down, empty, 57% on W, 32% on Se, 11% on Co"], "r²SCAN+rVV10 with spin–orbit coupling": ["0.31: filled", "0.48 (×2): filled", "0.89: empty", "1.23: empty", "1.38: empty"]}, "charge_correction_eV": 0.73, "nearest_atoms": ["Co 1.58 0.85 -0.21", "H -1.58 -0.85 2.92", "Se -0.69 -0.32 1.85", "Se -0.40 -0.17 -1.21", "Se 1.00 2.39 1.47", "Se 2.78 -0.39 -1.74", "Se 0.99 2.54 -1.68", "Se 2.66 -0.32 1.51", "Se -3.99 -0.32 1.76", "Se -2.31 -3.22 1.77", "W 4.39 0.58 -0.08", "W 2.65 3.51 -0.07", "W -0.67 -2.28 0.14", "W -2.36 0.70 0.15", "W 2.72 -2.28 -0.02", "W -0.73 3.50 0.00", "Se 4.31 2.53 -1.71", "Se 4.29 2.50 1.58", "Se -2.31 2.60 1.74", "Se 1.08 -3.17 1.70"], "next_states_found": [{"higher_by_eV": {"HSE06": 0.2}, "net_spin_μB": 3, "structure": "One Co lies 0.18 Å along the normal and 0.55 Å sideways from a site of W, with 5 Se at 2.34 (×3), 2.36 and 2.58 Å and 4 W at 2.89 (×2), 3.38 and 3.40 Å. From it, that site's other neighbours are 1 Se at 3.25 Å. One H lies 1.18 Å beyond the sheet's outer plane of atoms, leaning from its nearest atom, with 1 Se at 1.49 Å. The Co and the H are 4.73 Å apart."}, {"higher_by_eV": {"HSE06": 0.21}, "net_spin_μB": 1, "structure": "One Co lies 0.21 Å along the normal and 0.62 Å sideways from a site of W, with 5 Se at 2.30 (×2), 2.37 (×2) and 2.44 Å and 3 W at 2.81, 2.87 and 3.34 Å. From it, that site's other neighbours are 1 Se at 3.60 Å. One H lies 1.66 Å along the normal and 0.77 Å sideways from a site of W, with 1 Se at 1.48 Å. The Co and the H are 2.36 Å apart."}]}, {"charge": -2, "method": "HSE06", "net_spin_μB": 0, "structure": "One Co lies 0.22 Å along the normal and 0.66 Å sideways from a site of W, with 5 Se at 2.30 (×2), 2.33 (×2) and 2.43 Å and 2 W at 2.80 Å. From it, that site's other neighbours are 1 Se at 3.30 Å. One H lies 1.17 Å beyond the sheet's outer plane of atoms, leaning from its nearest atom, with 1 Se at 1.49 Å. The Co and the H are 4.77 Å apart.", "Bader_charges_e": ["Co +0.41", "H -0.13"], "one_electron_levels_in_the_gap_eV": {"HSE06": ["0.71: filled, 61% on W, 34% on Se, 5% on Co", "0.88: filled, 59% on W, 33% on Se, 7% on Co"], "r²SCAN+rVV10 with spin–orbit coupling": ["0.53 (×2): filled", "0.71 (×2): filled"]}, "charge_correction_eV": 2.97, "nearest_atoms": ["Co 1.56 0.90 -0.22", "H -1.56 -0.90 2.91", "Se -0.67 -0.39 1.84", "Se -0.37 -0.21 -1.18", "Se 0.96 2.56 -1.71", "Se 2.69 -0.45 -1.71", "Se 0.97 2.40 1.47", "Se 2.56 -0.36 1.47", "Se -2.32 -3.27 1.76", "Se -4.00 -0.37 1.76", "W 4.34 0.52 -0.08", "W 2.62 3.49 -0.08", "W -2.37 0.63 0.14", "W -0.64 -2.36 0.14", "W -0.76 3.49 -0.01", "W 2.64 -2.40 -0.01", "Se 4.27 2.47 -1.71", "Se 4.25 2.45 1.58", "Se 1.04 -3.28 1.73", "Se -2.32 2.55 1.73"], "next_states_found": [{"higher_by_eV": {"HSE06": 0.2}, "net_spin_μB": 4, "structure": "One Co lies 0.17 Å along the normal and 0.28 Å sideways from a site of W, with 5 Se at 2.45 (×3) and 2.49 (×2) Å and 4 W at 3.11 (×2) and 3.38 (×2) Å. From it, that site's other neighbours are 1 Se at 2.97 Å. One H lies 1.11 Å beyond the sheet's outer plane of atoms, leaning from its nearest atom, with 1 Se at 1.50 Å. The Co and the H are 4.46 Å apart."}, {"higher_by_eV": {"HSE06": 0.21}, "net_spin_μB": 0, "structure": "One Co lies 0.22 Å along the normal and 0.67 Å sideways from a site of W, with 5 Se at 2.30 (×2), 2.35 (×2) and 2.42 Å and 2 W at 2.81 Å. From it, that site's other neighbours are 1 Se at 3.60 Å. One H lies 1.63 Å along the normal and 0.72 Å sideways from a site of W, with 1 Se at 1.49 Å. The Co and the H are 2.36 Å apart."}]}], "lowest_neutral_shapes_of_the_search": [{"method": "r²SCAN+rVV10, roughly, in the small cell", "above_the_lowest_eV": 0.0, "net_spin_μB": 2, "structure": "One Co lies 0.22 Å along the normal and 0.53 Å sideways from a site of W, with 5 Se at 2.31 (×2), 2.35, 2.37 and 2.44 Å and 4 W at 2.90 (×2), 3.39 and 3.42 Å. From it, that site's other neighbours are 1 Se at 3.26 Å. One H lies 1.19 Å beyond the sheet's outer plane of atoms, leaning from its nearest atom, with 1 Se at 1.49 Å. The Co and the H are 4.74 Å apart."}, {"method": "r²SCAN+rVV10, roughly, in the small cell", "above_the_lowest_eV": 0.21, "net_spin_μB": 2, "structure": "One Co lies 0.21 Å along the normal and 0.56 Å sideways from a site of W, with 5 Se at 2.31 (×2), 2.36, 2.38 and 2.45 Å and 4 W at 2.88 (×2), 3.40 and 3.42 Å. From it, that site's other neighbours are 1 Se at 3.58 Å. One H lies 1.62 Å along the normal and 0.81 Å sideways from a site of W, with 1 Se at 1.48 Å. The Co and the H are 2.32 Å apart."}, {"method": "r²SCAN+rVV10, roughly, in the small cell", "above_the_lowest_eV": 0.73, "net_spin_μB": 4, "structure": "One Co lies 0.15 Å along the normal and 0.35 Å sideways from a site of W, with 5 Se at 2.42 (×2), 2.46 (×2) and 2.50 Å and 4 W at 3.02, 3.05, 3.35 and 3.41 Å. From it, that site's other neighbours are 1 Se at 3.01 Å. One H lies 1.19 Å beyond the sheet's outer plane of atoms, leaning from its nearest atom, with 1 Se at 1.49 Å. The Co and the H are 4.49 Å apart."}, {"method": "r²SCAN+rVV10, roughly, in the small cell", "above_the_lowest_eV": 0.75, "net_spin_μB": 2, "structure": "One Co lies 0.28 Å along the normal and 0.68 Å sideways from a site of W, with 5 Se at 2.33 (×2), 2.34 (×2) and 2.39 Å and 3 W at 2.79 (×2) and 3.44 Å. From it, that site's other neighbours are 1 Se at 3.51 Å. One H lies 0.94 Å beyond the sheet's outer plane of atoms, in line with a site of Se along the normal, with 1 Se at 1.50 Å. The Co and the H are 3.32 Å apart."}], "run_times": ["r²SCAN+rVV10 single point in our DFT code (48 atoms): 18 s on 4 vCPUs (AMD EPYC).", "r²SCAN+rVV10 rough relaxations of the search, up to eight in turn, in our DFT code, 23 runs (49 atoms): 147 to 6,883 s each on 4 vCPUs (AMD EPYC, Intel Xeon).", "relaxations with a learned potential, and not DFT (49 atoms): 11 s on one shared H100.", "relaxations with the learned potential PET-MAD, and not DFT (49 atoms): 140 s on 16 vCPUs (Intel Xeon).", "r²SCAN+rVV10 single point in our DFT code, 7 runs (108 to 109 atoms): 47 to 232 s each on 16 vCPUs (AMD EPYC, AMD EPYC 9755, Intel Xeon).", "r²SCAN+rVV10 relaxation in our DFT code, 23 runs (109 atoms): 131 to 1,547 s each on 16 vCPUs (AMD EPYC, Intel Xeon).", "HSE06 single point in our DFT code (108 atoms): 17 s on one H200.", "HSE06 relaxation in our DFT code, 30 runs (109 atoms): 15 to 82 s each on one H100.", "HSE06 search for a lower electronic state in our DFT code, 5 runs (109 atoms): 89 to 206 s each on one H100.", "r²SCAN+rVV10 search for a lower electronic state in our DFT code, 6 runs (109 atoms): 617 to 1,527 s each on 16 vCPUs (AMD EPYC, Intel Xeon).", "screened hybrid single point in our DFT code (108 atoms): 36 s on one H200.", "screened hybrid single point with a search for a lower electronic state in our DFT code, 5 runs (109 atoms): 69 to 273 s each on one H100.", "rev-vdW-DF2 single point in our DFT code (108 atoms): 42 s on 16 vCPUs (AMD EPYC).", "rev-vdW-DF2 relaxation with a search for a lower electronic state in our DFT code, 5 runs (109 atoms): 129 to 479 s each on 16 vCPUs (AMD EPYC 9755, Intel Xeon).", "r²SCAN+rVV10 spin–orbit single point in our DFT code (108 atoms): 15 s on one H200.", "r²SCAN+rVV10 spin–orbit single point with a search for a lower electronic state in our DFT code, 5 runs (109 atoms): 26 to 71 s each on one H100."]}